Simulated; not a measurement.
{"formula": "Hf4ZnSnC2", "space_group": "P-6m2", "property": "plasma frequency and Fermi velocity", "method": {"name": "r²SCAN", "program": "The DFT code and BoltzTraP2 26.3.1", "known_error": "In our tests on 28 metals, its plasma frequencies missed the measured ones by 13% in the median and were mostly too high, most of all in the magnets Fe and FeSn, at 1.7 and 2.6 times the measured."}, "notes": ["BoltzTraP2 interpolated the bands from 320 irreducible k-points. The sums over the Fermi surface are at 300 K, without spin–orbit coupling. The plasma frequency is Drude's, unscreened. All electrons are taken to have one mean free path λ, which isn't calculated. Correlations that make electrons heavier are left out."], "structure": {"cell": {"a": 3.298, "c": 14.288}, "sites": [["Hf", "2g", 0, 0, 0.3316], ["Hf", "2h", "1/3", "2/3", 0.1584], ["Zn", "1a", 0, 0, 0], ["Sn", "1d", "1/3", "2/3", 0.5], ["C", "2i", "2/3", "1/3", 0.2455]], "relaxed_in": "r²SCAN", "starting_structure": "a calculated one from the Open Quantum Materials Database"}, "values": {"plasma_frequency_eV": 3.79, "rms_fermi_velocity_1e5_m_per_s": 5.81, "resistivity_times_mean_free_path_1e-16_ohm_m2": 21.1, "lowest_plasma_frequency_eV": 1.42, "highest_plasma_frequency_eV": 4.54, "resistivity_times_mean_free_path_along_best_axis_1e-16_ohm_m2": 15.2, "resistivity_times_mean_free_path_along_worst_axis_1e-16_ohm_m2": 95.8}, "ground_state": {"method": "r²SCAN", "program": "dft", "energy_above_hull_meV_per_atom": 52, "magnetic_order": "none"}, "notes_on_the_results": {"notes": ["The plasma frequency is 4.54 eV in the ab plane and 1.42 along c, with a root mean square of 3.79. On their own k-mesh, these sums have 0.27 states per eV and atom at the Fermi level.", "The resistivity times λ is 15.2 × 10⁻¹⁶ Ω m² in the ab plane and 95.8 along c, with a harmonic mean of 21.1."]}, "run_times": {"this_property": ["r²SCAN single point with band energies, 2 runs (8 atoms, 432 k-points): 22 s (bands at 72 k-points) and 32 s (bands at 132 k-points) on 4 vCPUs (AMD EPYC).", "r²SCAN single point with band energies, 3 runs (8 atoms, 432 k-points, bands at 320 k-points): 17 to 19 s each on 16 vCPUs (AMD EPYC), summing to 55 s.", "BoltzTraP2, band interpolation and Boltzmann transport, 3 runs (8 atoms, 5 bands): from 3 s (72 irreducible k-points) to 4 s (320 irreducible k-points) on 4 vCPUs (AMD EPYC), summing to 10 s.", "Together these used 19 vCPU-minutes."]}}